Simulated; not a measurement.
{"formula": "SrCaLaBiO6", "space_group": "Pc", "property": "Raman spectrum", "method": {"name": "harmonic modes at Γ, from force constants, Born charges and Raman tensors by perturbation theory in r²SCAN, with Placzek's formula for a powder's areas at 532 nm and 300 K, off resonance", "program": "The DFT code, with our own scripts for the modes, their symmetries and their areas", "known_error": "In our tests on 40 insulators, half of 110 measured Raman lines were met within 1.4%, and nine in ten within 7%; the line of largest area was the one that is measured strongest in 8 of 10 crystals (whose spectra we took from memory), and no efficiency was set against a measured one."}, "notes": ["Strongest means of largest area. Widths aren't calculated, and a narrow line may stand taller.", "Only a few kinds of bond are examined in naming a mode's motion, so it may also stretch others.", "The vibrations are calculated without spin–orbit coupling, which can shift them with such heavy atoms.", "Stability away from Γ wasn't calculated.", "The remaining notes are on the crystal's structure and ground state.", "The gap in r²SCAN is typically 20 to 30% too narrow, by our tests."], "values": {"lines_allowed_by_symmetry": 57, "strongest_line_cm-1": 610, "strongest_line_percent_of_area": 41, "strongest_line_efficiency_1e-9_per_cm_per_sr": 410, "total_efficiency_1e-9_per_cm_per_sr": 1000, "lines": [{"frequency_cm-1": 69, "symmetry": "A″", "area_percent_of_strongest": "<1", "kinetic_energy_and_motion": "Bi 40%, La 25%, O 19%"}, {"frequency_cm-1": 85, "symmetry": "A′", "area_percent_of_strongest": "<1", "kinetic_energy_and_motion": "Bi 47%, O 27%; shifts BiO₆ groups"}, {"frequency_cm-1": 95, "symmetry": "A′", "area_percent_of_strongest": 6, "kinetic_energy_and_motion": "La 69%, O 16%"}, {"frequency_cm-1": 96, "symmetry": "A″", "area_percent_of_strongest": 1, "kinetic_energy_and_motion": "La 75%"}, {"frequency_cm-1": 106, "symmetry": "A″", "area_percent_of_strongest": "<1", "kinetic_energy_and_motion": "Sr 69%, O 21%"}, {"frequency_cm-1": 111, "symmetry": "A′", "area_percent_of_strongest": 1, "kinetic_energy_and_motion": "La 41%, Sr 32%, O 20%"}, {"frequency_cm-1": 113, "symmetry": "A′", "area_percent_of_strongest": 3, "kinetic_energy_and_motion": "Sr 41%, La 23%, O 20%"}, {"frequency_cm-1": 115, "symmetry": "A′", "area_percent_of_strongest": "<1", "kinetic_energy_and_motion": "Sr 71%, O 18%"}, {"frequency_cm-1": 120, "symmetry": "A″", "area_percent_of_strongest": "<1", "kinetic_energy_and_motion": "Sr 47%, Bi 34%"}, {"frequency_cm-1": 121, "symmetry": "A″", "area_percent_of_strongest": "<1", "kinetic_energy_and_motion": "La 34%, Bi 30%, O 19%"}, {"frequency_cm-1": 129, "symmetry": "A″", "area_percent_of_strongest": "<1", "kinetic_energy_and_motion": "Bi 35%, O 19%, La 19%"}, {"frequency_cm-1": 133, "symmetry": "A′", "area_percent_of_strongest": 2, "kinetic_energy_and_motion": "La 30%, Bi 29%, Sr 22%"}, {"frequency_cm-1": 143, "symmetry": "A′", "area_percent_of_strongest": 2, "kinetic_energy_and_motion": "Sr 28%, La 24%, O 22%"}, {"frequency_cm-1": 144, "symmetry": "A″", "area_percent_of_strongest": 6, "kinetic_energy_and_motion": "La 66%"}, {"frequency_cm-1": 153, "symmetry": "A″", "area_percent_of_strongest": 1, "kinetic_energy_and_motion": "Sr 69%, Bi 19%"}, {"frequency_cm-1": 168, "symmetry": "A″", "area_percent_of_strongest": 6, "kinetic_energy_and_motion": "O 69%, La 17%; turns BiO₆ groups"}, {"frequency_cm-1": 190, "symmetry": "A′", "area_percent_of_strongest": 6, "kinetic_energy_and_motion": "O 59%, Sr 25%, La 15%; turns BiO₆ groups"}, {"frequency_cm-1": 195, "symmetry": "A″", "area_percent_of_strongest": "<1", "kinetic_energy_and_motion": "O 79%; bends BiO₆ groups"}, {"frequency_cm-1": 208, "symmetry": "A″", "area_percent_of_strongest": 1, "kinetic_energy_and_motion": "Ca 53%, O 39%"}, {"frequency_cm-1": 212, "symmetry": "A′", "area_percent_of_strongest": 2, "kinetic_energy_and_motion": "O 81%; turns BiO₆ groups"}, {"frequency_cm-1": 219, "symmetry": "A″", "area_percent_of_strongest": 3, "kinetic_energy_and_motion": "O 88%; turns BiO₆ groups"}, {"frequency_cm-1": 223, "symmetry": "A′", "area_percent_of_strongest": "<1", "kinetic_energy_and_motion": "O 63%, Bi 22%; bends BiO₆ groups"}, {"frequency_cm-1": 233, "symmetry": "A′", "area_percent_of_strongest": "<1", "kinetic_energy_and_motion": "Ca 67%, O 15%"}, {"frequency_cm-1": 237, "symmetry": "A′", "area_percent_of_strongest": "<1", "kinetic_energy_and_motion": "O 62%, Ca 21%; bends BiO₆ groups"}, {"frequency_cm-1": 242, "symmetry": "A″", "area_percent_of_strongest": 1, "kinetic_energy_and_motion": "O 80%; bends BiO₆ groups"}, {"frequency_cm-1": 257, "symmetry": "A″", "area_percent_of_strongest": "<1", "kinetic_energy_and_motion": "O 69%"}, {"frequency_cm-1": 257, "symmetry": "A′", "area_percent_of_strongest": 1, "kinetic_energy_and_motion": "Ca 40%, O 38%"}, {"frequency_cm-1": 263, "symmetry": "A′", "area_percent_of_strongest": "<1", "kinetic_energy_and_motion": "Ca 52%, O 37%"}, {"frequency_cm-1": 266, "symmetry": "A″", "area_percent_of_strongest": "<1", "kinetic_energy_and_motion": "Ca 57%, O 34%"}, {"frequency_cm-1": 270, "symmetry": "A′", "area_percent_of_strongest": 3, "kinetic_energy_and_motion": "O 93%; turns BiO₆ groups"}, {"frequency_cm-1": 271, "symmetry": "A″", "area_percent_of_strongest": 1, "kinetic_energy_and_motion": "Ca 46%, O 35%"}, {"frequency_cm-1": 285, "symmetry": "A″", "area_percent_of_strongest": "<1", "kinetic_energy_and_motion": "O 56%, Ca 28%"}, {"frequency_cm-1": 310, "symmetry": "A″", "area_percent_of_strongest": "<1", "kinetic_energy_and_motion": "O 82%; bends BiO₆ groups"}, {"frequency_cm-1": 314, "symmetry": "A′", "area_percent_of_strongest": 1, "kinetic_energy_and_motion": "O 47%, Ca 41%"}, {"frequency_cm-1": 320, "symmetry": "A′", "area_percent_of_strongest": 5, "kinetic_energy_and_motion": "O 91%; bends BiO₆ groups"}, {"frequency_cm-1": 324, "symmetry": "A′", "area_percent_of_strongest": 2, "kinetic_energy_and_motion": "O 85%; bends BiO₆ groups"}, {"frequency_cm-1": 330, "symmetry": "A″", "area_percent_of_strongest": 3, "kinetic_energy_and_motion": "O 94%; bends BiO₆ groups"}, {"frequency_cm-1": 334, "symmetry": "A′", "area_percent_of_strongest": 2, "kinetic_energy_and_motion": "O 84%; bends BiO₆ groups"}, {"frequency_cm-1": 354, "symmetry": "A″", "area_percent_of_strongest": 1, "kinetic_energy_and_motion": "O 83%; bends BiO₆ groups"}, {"frequency_cm-1": 368, "symmetry": "A′", "area_percent_of_strongest": 14, "kinetic_energy_and_motion": "O 99%; bends BiO₆ groups"}, {"frequency_cm-1": 375, "symmetry": "A′", "area_percent_of_strongest": 18, "kinetic_energy_and_motion": "O 99%; bends BiO₆ groups"}, {"frequency_cm-1": 379, "symmetry": "A″", "area_percent_of_strongest": 13, "kinetic_energy_and_motion": "O 98%; bends BiO₆ groups"}, {"frequency_cm-1": 407, "symmetry": "A′", "area_percent_of_strongest": 2, "kinetic_energy_and_motion": "O 96%; bends BiO₆ groups"}, {"frequency_cm-1": 413, "symmetry": "A″", "area_percent_of_strongest": "<1", "kinetic_energy_and_motion": "O 90%; bends BiO₆ groups"}, {"frequency_cm-1": 446, "symmetry": "A″", "area_percent_of_strongest": 2, "kinetic_energy_and_motion": "O 94%; bends BiO₆ groups"}, {"frequency_cm-1": 470, "symmetry": "A′", "area_percent_of_strongest": 2, "kinetic_energy_and_motion": "O 99%; stretches Bi–O antisymmetrically"}, {"frequency_cm-1": 485, "symmetry": "A′", "area_percent_of_strongest": "<1", "kinetic_energy_and_motion": "O 99%; stretches Bi–O antisymmetrically"}, {"frequency_cm-1": 494, "symmetry": "A″", "area_percent_of_strongest": "<1", "kinetic_energy_and_motion": "O 99%; stretches Bi–O antisymmetrically"}, {"frequency_cm-1": 508, "symmetry": "A″", "area_percent_of_strongest": "<1", "kinetic_energy_and_motion": "O 94%; stretches Bi–O antisymmetrically"}, {"frequency_cm-1": 508, "symmetry": "A′", "area_percent_of_strongest": "<1", "kinetic_energy_and_motion": "O 96%; stretches Bi–O antisymmetrically"}, {"frequency_cm-1": 515, "symmetry": "A′", "area_percent_of_strongest": "<1", "kinetic_energy_and_motion": "O 95%; stretches Bi–O antisymmetrically"}, {"frequency_cm-1": 516, "symmetry": "A″", "area_percent_of_strongest": "<1", "kinetic_energy_and_motion": "O 94%; stretches Bi–O antisymmetrically"}, {"frequency_cm-1": 539, "symmetry": "A″", "area_percent_of_strongest": "<1", "kinetic_energy_and_motion": "O 94%; stretches Bi–O antisymmetrically"}, {"frequency_cm-1": 540, "symmetry": "A′", "area_percent_of_strongest": "<1", "kinetic_energy_and_motion": "O 95%; stretches Bi–O antisymmetrically"}, {"frequency_cm-1": 576, "symmetry": "A″", "area_percent_of_strongest": "<1", "kinetic_energy_and_motion": "O 98%; stretches Bi–O antisymmetrically"}, {"frequency_cm-1": 609, "symmetry": "A″", "area_percent_of_strongest": 20, "kinetic_energy_and_motion": "O 100%; stretches Bi–O symmetrically"}, {"frequency_cm-1": 610, "symmetry": "A′", "area_percent_of_strongest": 100, "kinetic_energy_and_motion": "O 100%; stretches Bi–O symmetrically"}], "optical_modes_by_where_symmetry_allows_them": {"Raman and infrared": "28A′ + 29A″"}, "mean_electronic_permittivity": 4.16}, "structure": {"cell": {"a": 5.848, "b": 6.068, "c": 10.244, "beta": 124.91}, "sites": [["Sr", "2a", 0, 0.2026, 0], ["Ca", "2a", 0.2636, 0.2455, 0.7499], ["La", "2a", 0.5267, 0.3075, 0.497], ["Bi", "2a", 0.7635, 0.2472, 0.2504], ["O", "2a", 0.1213, 0.2057, 0.4868], ["O", "2a", 0.4259, 0.301, 0.013], ["O", "2a", 0.5271, 0.0657, 0.3085], ["O", "2a", 0.632, 0.474, 0.8147], ["O", "2a", 0.8737, 0.0463, 0.6877], ["O", "2a", 0.9993, 0.4439, 0.201]], "relaxed_in": "r²SCAN", "starting_structure": "a calculated one from the Materials Project"}, "ground_state": {"method": "r²SCAN", "program": "dft", "energy_above_hull_meV_per_atom": 0, "magnetic_order": "none"}, "notes_on_the_results": {"notes": ["In the vibration at 610 cm⁻¹, with the largest move of an atom taken as 0.1 Å, the first-order changes of length include +0.07 to +0.10 Å for Bi–O (2.09 to 2.12 Å long, and changing most at 2.09), −0.09 to −0.05 Å for Ca–O (2.29 to 2.33 Å long, and changing most at 2.30), −0.04 to 0.00 Å for La–O (2.39 to 2.77 Å long, and changing most at 2.43) and −0.04 to 0.00 Å for Sr–O (2.49 to 2.85 Å long, and changing most at 2.50).", "For the three strongest lines, the sites with at least 15% of the kinetic energy are: O6 (23%), O2 (18%), O4 (18%) and O3 (17%) in the A′ line at 610 cm⁻¹; O6 (27%), O3 (22%), O4 (21%) and O5 (17%) in the A″ line at 609 cm⁻¹; O6 (27%), O1 (27%) and O3 (17%) in the A′ line at 375 cm⁻¹. An element's sites are numbered in the structure's order.", "Polar modes are given at their transverse frequencies, with only the Raman area that is scattered within about 15 cm⁻¹ of those. Their longitudinal and oblique waves scatter at other frequencies, up to 618 cm⁻¹, and are left out of the lines, the total and the shares."]}, "run_times": {"this_property": ["r²SCAN DFPT Γ-point phonons, permittivity and Born charges with their ground state (20 atoms, 36 k-points, further k-points of its own for the field's response): 57 s on 16 vCPUs (AMD EPYC).", "r²SCAN DFPT Raman tensors and χ⁽²⁾ with their ground state (20 atoms, 18 k-points, further k-points of its own for the field's response): 4.8 min on 16 vCPUs (Intel Xeon).", "Together these used 92 vCPU-minutes."]}}